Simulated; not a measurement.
{"material": "amorphous Ta₅₀Ti₂₉Al₂₁ oxide", "nominal_atomic_percent": {"Al": 6.68, "O": 68.2, "Ta": 15.9, "Ti": 9.22}, "how_its_cells_were_made": "The learned potential PET-MAD-S 1.6 cooled 6 melts of about 98 atoms (starting temperature 3900 to 4400 K) at 85 to 97 K/ps, with its pressure corrected to DFT's, to 45% of their starting temperature, and then to 300 K in a few ps. VASP, in r²SCAN+rVV10 without spin, then relaxed each glass's atoms and volume at 0 K. Springs kept the hot anions from pairing. So fast a quench leaves more disorder than a real glass has, and the composition may really crystallise or unmix.", "cell": "Number 4 of 6. One cell's values scatter about the glass's.", "atoms_in_the_cell": {"Al": 7, "O": 66, "Ta": 15, "Ti": 9}, "structure": {"method": "A learned potential's quench, last relaxed in r²SCAN+rVV10 by our DFT code.", "cubic_cell_side_angstrom": 10.942, "positions_angstrom": {"Al": [[5.15, 6.66, 7.55], [10.34, 3.3, 9.97], [3.65, 4.36, 4.06], [5.17, 9.33, 6.27], [10.45, 0.97, 6.22], [6.97, 10.47, 2.58], [6.8, 10.15, 9.03]], "O": [[3.01, 4.27, 2.46], [1.29, 2.09, 1.62], [4.43, 9.29, 4.54], [6.97, 0.75, 8.21], [5.31, 10.26, 10.07], [8.36, 10.78, 1.49], [9.84, 6.74, 4.76], [0.61, 7.35, 10.79], [8.64, 5.46, 6.81], [2.83, 3.49, 10.3], [2.63, 3.7, 5.31], [3.44, 8.63, 10.76], [2.19, 3.22, 7.7], [0.62, 2.12, 9.57], [2.32, 0.81, 7.59], [6.59, 6.37, 8.44], [8.79, 8.35, 6.42], [3.66, 9.69, 7.15], [8.45, 4.1, 4.6], [6.79, 1.54, 0.18], [7.5, 9.16, 3.6], [9.26, 3.92, 8.74], [8.18, 5.87, 10.78], [6.57, 10.35, 5.9], [4.46, 2.41, 1.16], [6.24, 6.44, 3.2], [6.17, 7.79, 0.84], [4.78, 1.99, 9.32], [4.08, 5.35, 7.06], [4.53, 2.07, 6.59], [3.07, 5.98, 0.22], [0.15, 3.88, 3.72], [1.86, 5.89, 8.6], [9.64, 1.74, 2.88], [3.32, 1.0, 4.52], [7.0, 1.15, 3.32], [5.52, 10.5, 1.65], [7.51, 3.41, 2.24], [2.87, 0.69, 10.63], [4.06, 7.36, 8.76], [9.24, 8.11, 0.92], [10.69, 4.75, 10.87], [1.1, 0.12, 3.08], [0.85, 1.61, 5.23], [9.33, 0.12, 5.17], [0.12, 6.12, 2.34], [9.79, 2.48, 6.69], [5.28, 3.69, 4.09], [2.06, 9.0, 8.9], [5.56, 5.0, 0.8], [0.61, 8.1, 6.95], [3.61, 6.06, 4.49], [9.39, 2.36, 0.15], [9.6, 6.82, 8.63], [8.63, 5.77, 2.21], [6.94, 3.8, 8.1], [8.33, 9.76, 9.75], [4.05, 7.84, 2.44], [7.1, 2.47, 5.97], [1.8, 9.71, 5.28], [3.03, 10.15, 1.97], [10.93, 10.73, 7.38], [0.17, 10.38, 0.36], [5.44, 7.54, 6.0], [0.54, 5.5, 6.37], [5.84, 9.07, 8.01]], "Ta": [[4.86, 7.32, 4.07], [6.93, 2.92, 4.07], [8.18, 5.57, 8.88], [2.27, 7.14, 9.95], [2.26, 4.91, 6.98], [1.57, 9.77, 7.19], [3.79, 4.24, 0.8], [8.21, 1.88, 1.41], [8.15, 9.67, 5.29], [10.15, 6.33, 0.73], [1.65, 0.25, 1.14], [9.81, 5.32, 3.63], [0.42, 2.03, 3.35], [10.14, 6.91, 6.75], [5.94, 2.21, 7.82]], "Ti": [[4.12, 9.2, 8.96], [2.84, 10.35, 3.94], [4.67, 8.91, 1.14], [6.82, 6.2, 1.36], [8.48, 3.6, 6.74], [5.03, 1.1, 0.1], [2.33, 2.04, 9.28], [9.33, 9.72, 0.27], [2.76, 1.9, 6.1]]}}, "density": {"method": "The volume that VASP's r²SCAN+rVV10 gave after the learned potential's quench.", "known_error": "It was 4% from the measured density (root mean square) in 45 oxide glasses and dense films.", "g_per_cm3": 5.57}, "thermal_conductivity": {"method": "Calculated by the harmonic theory of Allen and Feldman, in r²SCAN+rVV10 without spin, by our plane-wave PAW DFT code. That relaxed the cell's atoms again at its volume, to 0.003 eV/Å, and found its force constants by perturbation theory, at 500 eV and Γ. They were interpolated to 4×4×4 wavevectors, with the long-ranged forces of the Born charges. A mode's diffusivity sums its couplings to the others by the heat flux, and we gave that sum's delta function a Gaussian's standard deviation of 1.2 meV, which is four spacings of the lower half of the modes. The modes have Bose–Einstein statistics, and the structure is frozen at every temperature. Anharmonicity, the long free paths of sound waves, any electrons' heat and a film's interfaces are left out.", "known_error": "It usually reads low, and it failed its check on films. For about 55 bulk oxide glasses at room temperature, it gave a median 0.8 of the measured value, and 0.65 to 1.1 for eight in ten. About a quarter of those were measured as diffusivities, which we multiplied by our own heat capacities. For 19 oxide and nitride films the median was 0.8 too, but that range was 0.5 to 1.6, and it predicted the changes between one laboratory's films no better than assuming none. In–Zn and In–Ga–Zn oxides read 0.45 to 0.75, and no oxide of Hf or Zr could be checked. Other temperatures are nearly unchecked, and the cold values can be much lower still, as Si₃N₄'s was at 100 K.", "at_300_k_w_per_m_k": 0.707, "along_x_y_and_z_at_300_k_w_per_m_k": [0.702, 0.69, 0.729], "by_temperature_w_per_m_k": {"100 K": 0.342, "150 K": 0.474, "200 K": 0.574, "250 K": 0.649, "300 K": 0.707, "400 K": 0.786, "500 K": 0.833, "600 K": 0.863}}, "dielectric_response": {"method": "Perturbation theory in r²SCAN+rVV10 by our DFT code, on a shifted 2×2×2 mesh, with the ions' part from the harmonic modes at Γ. One soft mode can dominate that part in a cell.", "known_error": "These weren't themselves checked against measurements. In 356 oxide cells both constants were a median 2% above those of a method in VASP, whose static constant erred by about 25% against measured oxides. That one was 1.6 to 1.8 times too high for five of nine films with much La or Zr, and only 0.4 to 0.6 of the four highest measured constants, those of Nb₂O₅, SrTa₂O₆, LaLuO₃ and a bismuth borate.", "electronic_dielectric_constant": 3.96, "static_dielectric_constant": 14.9, "mean_born_charges_e": {"Al": 3.23, "O": -2.31, "Ta": 5.75, "Ti": 4.82}}, "run_times": ["r²SCAN+rVV10 relaxation, perturbation theory with a field and Allen–Feldman sums in our DFT code (97 atoms): 496 s on 16 vCPUs (AMD EPYC)."]}